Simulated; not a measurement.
{"formula": "Cr2IrPt", "space_group": "Pmm2", "property": "altermagnetism and spin splitting", "method": {"name": "r²SCAN", "program": "dft", "known_error": "Its classing of a given order agreed with a second analysis for all 137 antiferromagnets in our tests, so it is as sure as the calculated order and structure."}, "notes": ["The values leave out spin–orbit coupling.", "The remaining notes are on the crystal's structure and ground state.", "r²SCAN puts the magnetic metals Cr, Fe and Co too low in energy beside many of their compounds, so one that has been made can seem unstable, most of all where that element is among its competing phases.", "r²SCAN can give a metal moments that are too large, or that the real one lacks, and can choose the wrong order.", "r²SCAN's large moments on Cr made several metals' volumes over 5% too large in our tests."], "structure": {"cell": {"a": 2.73, "b": 4.369, "c": 4.685}, "sites": [["Cr", "1a", 0, 0, 0], ["Cr", "1b", 0, 0.5, 0.3512], ["Ir", "1c", 0.5, 0, 0.4984], ["Pt", "1d", 0.5, 0.5, 0.8513]], "relaxed_in": "r²SCAN", "starting_structure": "a calculated one from the Alexandria database"}, "values": {"is_altermagnet": false, "largest_spin_moment_within_a_sphere_μB": 2.82}, "ground_state": {"method": "r²SCAN", "program": "dft", "energy_above_hull_meV_per_atom": 63, "magnetic_order": "antiferromagnetic"}, "notes_on_the_results": {"notes": ["In the calculated order, spins are opposed in all of the Cr1–Cr1 pairs at 2.73 Å and in all of the Cr2–Cr2 pairs at 2.73 Å. An element's sites are numbered as they come in the structure. The real crystal's pattern can be another.", "It isn't an altermagnet, since a translation takes one spin's atoms to the other's, which makes the two spins' bands the same at every k-point. None of the orders that were searched is one."]}}